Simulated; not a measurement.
{"formula": "Sr7Ru4O19", "space_group": "C2/m", "property": "lattice thermal conductivity", "of": {"temperature_K": 300}, "method": {"name": "the phonons' Boltzmann equation with three-phonon, four-phonon and isotope scattering but none by electrons or spins, and wave-like tunnelling between branches, on forces from r²SCAN", "program": "The DFT code, phono3py 4.13 and FourPhonon 1.3, with our own scripts for the force constants", "known_error": "In our test on six metals, against the lattice's part in published calculations that have the electrons' scattering, three came within 15% and three were about 2 to 4 times too high, and four carbides and nitrides that we checked for their high values were 4 to 9 times too high."}, "notes": ["The crystal is taken as perfectly ordered, and any mixing of its elements on one kind of site, as in a solid solution, would usually lower the conductivity, and greatly if their masses differ widely.", "The conductivity is a mean over directions, for the perfect lattice as it is at 0 K, whether or not that survives to this temperature.", "The force constants were fitted to the forces in 36 randomly displaced supercells, without the long-range forces of Born charges, which need a gap.", "The forces are those of the antiferromagnetic state that was calculated, at 0 K. Heat that the spins carry is left out, and so is their scattering of phonons. That scattering would lower the lattice's part, above all where the spins are disordered.", "In r²SCAN the crystal has no gap, or one of under 0.1 eV. Heat that electrons carry, which is most of a good metal's, is left out, and so is their scattering of phonons. In our test, InAs, InSb and black phosphorus, whose calculated gaps are under 0.1 eV, came within 13% of their measured conductivities. Cu, TiC and θ-TaN came within 15% of the lattice's part in published calculations that have that scattering, but W was 4 times as high. Al was about 2 to 3.5 times as high as published even without it. TiN, HfN, TaC and NbC, which were checked for their high values, were 4 to 9 times as high as published lattice parts.", "The strongest bonds set the cubic forces' share, which says little of a loosely held atom.", "The carriers' medians are weighted by the heat that each mode carries, and that of the free path needn't be the product of the other two. These medians follow whichever modes still carry the heat, so more scattering can raise them.", "Branches are counted from the lowest at each wavevector.", "The phonons' mesh has 210 wavevectors, and a listed mode's share of the heat is that of all its equivalent wavevectors together. The modes nearest Γ also stand for the longer waves that the mesh misses, so their shares, and those of the lowest frequencies, depend on the mesh.", "Tunnelling between branches is in the conductivity, and is left out of the shares of the heat and of the medians.", "An element's sites are numbered in the order in which the structure lists them.", "The heat capacity and the diffusivity too are the vibrations' alone.", "The supercells' electrons are smeared by 0.2 eV, which weakens any anomaly that comes from the Fermi surface.", "Wavevectors q are in the reciprocal axes of the conventional cell.", "The remaining notes are on the crystal's structure and ground state.", "Without a U, r²SCAN can turn an insulating oxide or halide with moments into a metal.", "r²SCAN can give a metal moments that are too large, or that the real one lacks, and can choose the wrong order."], "caution": "Some of these results are doubtful; see the notes after them.", "structure": {"cell": {"a": 13.576, "b": 5.548, "c": 10.345, "beta": 98.58}, "sites": [["Sr", "2a", 0, 0, 0], ["Sr", "4i", 0.0793, 0, 0.6687], ["Sr", "4i", 0.2988, 0, 0.9086], ["Sr", "4i", 0.3616, 0, 0.5495], ["Ru", "4i", 0.1729, 0, 0.2847], ["Ru", "4i", 0.4634, 0, 0.1783], ["O", "2b", 0, 0.5, 0], ["O", "4i", 0.1042, 0, 0.433], ["O", "4i", 0.1989, 0, 0.119], ["O", "4i", 0.4513, 0, 0.355], ["O", "8j", 0.0704, 0.2551, 0.216], ["O", "8j", 0.1276, 0.2558, 0.8748], ["O", "8j", 0.2405, 0.2605, 0.6518]], "relaxed_in": "r²SCAN", "starting_structure": "a guess, made by putting other elements into another crystal's structure, and relaxing or resizing it with learned potentials"}, "values": {"conductivity_W_per_m_K": 1.5, "conductivity_by_axis_W_per_m_K": {"a": 1.2, "b": 1.8, "c": 1.3}, "principal_conductivities_W_per_m_K": [1.1, 1.4, 1.8], "isotopically_pure_conductivity_W_per_m_K": 1.5, "conductivity_in_100_nm_grains_W_per_m_K": 1.3, "conductivity_by_axis_within_one_100_nm_grain_W_per_m_K": {"a": 1.1, "b": 1.7, "c": 1.2}, "frequency_below_which_heat_is_carried_in_100_nm_grains_cm-1": {"50%": 58, "90%": 280}, "percent_of_heat_by_the_lowest_three_branches_in_100_nm_grains": 60, "lattice_thermal_diffusivity_mm2_per_s": 0.56, "isochoric_heat_capacity_MJ_per_m3_K": 2.61, "heat_carriers": {"median_free_path_nm": 9.7, "median_speed_km_per_s": 2.6, "median_lifetime_ps": 3.2, "percent_of_heat_capacity_that_carries_half_the_heat": 0.55}, "frequency_below_which_heat_is_carried_cm-1": {"50%": 55, "90%": 219}, "percent_of_heat_by_frequency_cm-1": {"0 to 50": 43, "50 to 100": 34, "100 to 150": 8, "150 to 200": 3, "200 to 250": 2, "250 to 300": 1, "300 to 350": 2, "350 to 400": 2, "over 400": 4}, "percent_of_heat_by_branch": {"1": 16, "2": 28, "3": 21, "4": 4, "5": 2, "6": 2, "7 to 90": 27}, "modes_that_carry_the_most_heat": [{"branch": 3, "at": "q = (0, 0, 1/5)", "equivalent_wavevectors": 2, "frequency_cm-1": 38, "speed_km_per_s": 5.6, "lifetime_ps": 12, "percent_of_heat": 5.6}, {"branch": 3, "at": "q = (1/3, 0, 0)", "equivalent_wavevectors": 2, "frequency_cm-1": 45, "speed_km_per_s": 5.2, "lifetime_ps": 7.3, "percent_of_heat": 4.0}, {"branch": 3, "at": "q = (1/3, 0, −1/5)", "equivalent_wavevectors": 2, "frequency_cm-1": 55, "speed_km_per_s": 5.2, "lifetime_ps": 5.8, "percent_of_heat": 2.9}, {"branch": 3, "at": "q = (0, 1/7, 0)", "equivalent_wavevectors": 2, "frequency_cm-1": 48, "speed_km_per_s": 5.1, "lifetime_ps": 4.8, "percent_of_heat": 2.8}, {"branch": 2, "at": "q = (0, 0, 1/5)", "equivalent_wavevectors": 2, "frequency_cm-1": 22, "speed_km_per_s": 3.3, "lifetime_ps": 16, "percent_of_heat": 2.7}, {"branch": 2, "at": "q = (0, 1/7, 0)", "equivalent_wavevectors": 2, "frequency_cm-1": 25, "speed_km_per_s": 2.9, "lifetime_ps": 15, "percent_of_heat": 2.7}, {"branch": 2, "at": "q = (1/3, 0, 0)", "equivalent_wavevectors": 2, "frequency_cm-1": 27, "speed_km_per_s": 3.2, "lifetime_ps": 12, "percent_of_heat": 2.6}, {"branch": 2, "at": "q = (0, 1/7, 1/5)", "equivalent_wavevectors": 4, "frequency_cm-1": 34, "speed_km_per_s": 3.1, "lifetime_ps": 7.5, "percent_of_heat": 2.5}], "heat_capacity_weighted_anharmonic_linewidth_percent_of_frequency": 4.2, "cubic_forces_at_classical_thermal_displacements_percent_of_harmonic": 18, "four_phonon_percent_of_heat_carrying_phonons_scattering": 15, "tunnelling_percent_of_conductivity": 34}, "ground_state": {"method": "r²SCAN", "program": "dft", "energy_above_hull_meV_per_atom": 0, "magnetic_order": "antiferromagnetic"}, "notes_on_the_results": {"notes": ["The direction of the lowest principal value lies 26° from a.", "The conductivity would be 13% higher without four-phonon scattering, and 1% lower in the relaxation-time approximation.", "Our own correction for the longest sound waves, which phono3py's mesh samples poorly, gives 11% of the conductivity.", "The grains' walls are taken to scatter every phonon. The conductivity in grains includes 0.49 W/(m K) of tunnelling, which was calculated again with the walls' scattering added to the modes' widths. The values by axis within one grain include tunnelling.", "Tunnelling isn't calculated again for the mean values without four-phonon scattering and with one isotope of each element, but is held at 0.49 W/(m K).", "By the fitted force constants, the lowest optical mode at Γ is 56 cm⁻¹, with 65% of its kinetic energy on O (38% on O5 and 14% on O7) and 34% on Sr (20% on Sr4); and the lowest mode of the waves that double the cell, at q = (0, 0, 1/2), is 36 cm⁻¹, moving the atoms mostly along b, with 43% of its kinetic energy on Sr (25% on Sr3 and 11% on Sr1), 29% on Ru (18% on Ru2 and 11% on Ru1) and 28% on O (17% on O5). Under 40 cm⁻¹ the fit can be off by tens of cm⁻¹, and can hide a weak instability. A mode can be low because its atoms are heavy, so these shares needn't show which atom is held most loosely. But a separate calculation by frozen waves gave 44 cm⁻¹ for the lowest optical mode at Γ. So at least one of the two calculations is off there, and the conductivity may be too.", "At 300 K its phonons are strongly damped. Heat then also shifts their frequencies, which is left out, and can change the value by a third or more.", "A separate calculation of its harmonic spectrum, by frozen waves, found no imaginary mode at its own wavevectors.", "The remaining notes are on the crystal's structure and ground state.", "The ground state leaves out spin–orbit coupling, which is strong on Ru, and can change or remove the moments, and with them the order and any gap."]}, "run_times": {"this_property": ["Drawing of randomly displaced supercells: 8 s on 4 vCPUs (Intel Xeon).", "r²SCAN single point, 32 runs (spin-polarised): from 4.6 min (240 atoms, 12 k-points) to 16 min (300 atoms, 12 k-points) on 32 vCPUs, summing to 4.7 h.", "r²SCAN single point, 8 runs (spin-polarised): from 5.6 min (180 atoms, 12 k-points) to 11 min (240 atoms, 9 k-points) on 16 vCPUs (AMD EPYC), summing to 58 min.", "phono3py and FourPhonon, phonon Boltzmann transport with three-phonon scattering and randomly sampled four-phonon processes, after a fit of force constants to given forces (30 atoms, 210 three-phonon q-points): 12 min on 16 vCPUs (AMD EPYC).", "Together these used 168 vCPU-hours."]}}